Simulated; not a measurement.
{"material": "amorphous Mo₅₄Fe₄₀P₆", "nominal_atomic_percent": {"Fe": 40.0, "Mo": 54.0, "P": 6.0}, "how_its_cells_were_made": "The learned potential PET-OMat-S 1.0 cooled 6 melts of about 100 atoms (starting temperature 1900 to 2300 K) at 21 to 25 K/ps, with its pressure corrected to DFT's, to 45% of their starting temperature, and then to 300 K in a few ps. VASP, in r²SCAN at one k-point, with collinear spin from a ferromagnetic start, then relaxed each glass's atoms and volume at 0 K. So fast a quench leaves more disorder than a real glass has, and the composition may really crystallise or unmix.", "cell": "Number 2 of 6. One cell's values scatter about the glass's.", "atoms_in_the_cell": {"Fe": 40, "Mo": 54, "P": 6}, "structure": {"method": "A learned potential's quench, relaxed in r²SCAN by VASP.", "cubic_cell_side_angstrom": 11.183, "positions_angstrom": {"Fe": [[10.18, 8.5, 6.42], [4.07, 7.41, 7.61], [5.47, 8.24, 5.36], [1.24, 2.88, 8.19], [3.4, 1.55, 10.52], [9.68, 0.62, 10.71], [8.79, 7.99, 2.47], [1.45, 2.74, 3.95], [9.98, 6.05, 6.81], [6.64, 4.54, 4.54], [4.51, 10.51, 9.33], [6.41, 1.14, 2.87], [9.24, 6.83, 0.32], [10.54, 4.22, 3.2], [6.94, 5.82, 10.82], [10.99, 6.24, 1.9], [5.85, 9.36, 7.73], [10.15, 1.86, 1.88], [3.89, 3.01, 8.64], [4.26, 11.12, 2.9], [3.35, 3.62, 2.05], [7.81, 7.95, 9.68], [4.72, 1.78, 1.33], [2.71, 6.73, 5.27], [8.17, 0.45, 4.26], [0.97, 1.53, 10.65], [2.05, 10.01, 2.64], [0.02, 5.6, 10.74], [10.99, 8.86, 2.46], [2.78, 2.51, 6.29], [5.2, 5.96, 5.78], [7.67, 9.44, 6.09], [10.85, 1.06, 8.51], [4.66, 5.44, 9.2], [0.64, 1.53, 6.24], [7.72, 4.87, 6.71], [0.37, 10.34, 9.8], [1.63, 5.1, 3.42], [0.33, 5.12, 8.42], [6.37, 6.87, 3.11]], "Mo": [[2.09, 7.52, 2.83], [5.69, 10.76, 0.81], [7.57, 2.01, 0.36], [5.62, 10.94, 5.12], [3.35, 9.62, 6.64], [2.16, 1.37, 1.99], [9.47, 0.38, 6.37], [10.22, 3.22, 9.98], [7.24, 2.2, 6.01], [2.27, 5.7, 1.0], [0.61, 10.13, 7.18], [6.87, 9.47, 3.43], [5.03, 3.69, 10.88], [4.3, 5.68, 3.34], [1.17, 8.98, 4.89], [5.74, 1.46, 9.38], [8.55, 10.87, 1.85], [5.26, 3.68, 6.73], [2.93, 10.49, 0.26], [8.37, 1.54, 8.8], [6.15, 4.04, 2.0], [8.96, 4.24, 0.69], [9.78, 3.28, 7.29], [4.8, 6.18, 0.82], [2.6, 0.4, 4.93], [2.4, 6.52, 9.6], [0.68, 4.52, 5.83], [9.19, 9.97, 8.48], [2.07, 3.96, 10.2], [8.44, 5.61, 2.77], [0.75, 8.15, 0.24], [10.03, 2.37, 4.77], [6.95, 8.32, 0.81], [7.09, 3.82, 8.99], [0.66, 3.64, 1.27], [0.04, 0.2, 3.82], [10.86, 6.76, 4.4], [8.11, 2.89, 3.22], [7.28, 10.48, 10.16], [2.36, 9.03, 9.12], [2.35, 0.56, 8.4], [9.53, 9.26, 0.01], [8.01, 7.09, 5.12], [6.42, 6.56, 7.97], [1.23, 7.29, 7.11], [5.14, 8.14, 10.09], [4.62, 2.44, 4.16], [0.26, 10.92, 1.11], [2.83, 5.0, 7.42], [9.54, 9.45, 4.34], [4.63, 1.0, 6.97], [8.96, 5.57, 9.14], [10.76, 7.75, 9.07], [4.55, 8.62, 2.12]], "P": [[3.18, 4.35, 5.06], [3.64, 9.25, 4.28], [9.19, 4.75, 5.02], [8.54, 7.65, 7.6], [3.12, 8.01, 0.3], [7.03, 0.09, 7.39]]}}, "density": {"method": "The volume that VASP's r²SCAN gave after the learned potential's quench.", "known_error": "Against 31 measured amorphous metals it was 3% high on average, and its root-mean-square error in a change was 9%.", "g_per_cm3": 9.03}}